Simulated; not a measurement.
{"formula": "CsI4", "space_group": "P2_1/c", "property": "surface energy and band edges", "of": {"face": "(0 0 1)", "termination": "CsI, with I at 0.80 Å beneath it as cut"}, "method": {"name": "r²SCAN+rVV10 on a slab, with HSE06 for the band edges that are marked so", "program": "dft", "known_error": "In our tests on ten faces, ionisation energies were on average 0.4 eV off in HSE06 and 0.8 in r²SCAN, and up to 1.1 and 1.7 too low (MgO), and seven faces' affinities 0.3 and 0.4 eV off on average, and up to 0.9 and 1.2; the surface energy is untested."}, "notes": ["The cut breaks 8.9 Cs–I (3.93 to 3.98 Å) bonds per nm², for the two new faces together.", "The slab is bare and stoichiometric. A learned potential (PET-OMat) chose its cut and starting positions, from which r²SCAN+rVV10 relaxed it, with its middle held. A reconstruction may have been missed.", "The remaining notes are on the crystal's structure and ground state.", "The gap of a halide in r²SCAN+rVV10 is typically 25 to 35% too narrow, by our tests.", "With spin–orbit coupling a gap in r²SCAN+rVV10 is usually too narrow, so it needn't be nearer the real one than the gap without."], "caution": "The crystal's structure or ground state is in some doubt; see the notes after the results.", "structure": {"cell": {"a": 10.138, "b": 8.904, "c": 11.125, "beta": 114.7}, "sites": [["Cs", "4e", 0.2244, 0.125, 0.3103], ["I", "4e", 0.0487, 0.6459, 0.9936], ["I", "4e", 0.172, 0.5175, 0.4547], ["I", "4e", 0.3815, 0.7097, 0.3928], ["I", "4e", 0.4409, 0.0963, 0.6833]], "relaxed_in": "r²SCAN+rVV10", "starting_structure": "a calculated one from the Materials Project", "slab": {"atoms": 60, "thickness_A": 30.3, "surface_cell": {"a": 8.9, "b": 10.14, "gamma": 90.0}}}, "values": {"surface_energy_J_per_m2": 0.16, "ionisation_energy_eV": 5.5, "electron_affinity_eV": 3.6, "ionisation_energy_hse06_eV": 5.84, "electron_affinity_hse06_eV": 3.37, "gap_at_face_eV": 1.89, "tensile_surface_stress_averaged_over_directions_N_per_m": 0.1, "outer_atoms_move_out_from_slab_middle_A": {"I": 0.1, "Cs": -0.22}}, "ground_state": {"method": "r²SCAN+rVV10", "program": "dft", "energy_above_hull_meV_per_atom": 0, "magnetic_order": "none"}, "notes_on_the_results": {"notes": ["The values leave out spin–orbit coupling, which takes the crystal's gap from 1.89 to 1.73 eV, and can move both band edges.", "The remaining notes are on the crystal's structure and ground state.", "The ground state's band edges weren't searched for again with spin–orbit coupling, so its gap with that may be too wide."]}, "run_times": {"this_property": ["The learned potential PET-OMat, first guess at the structure, which DFT may not use (20 atoms): 10 s on 4 vCPUs (Intel Xeon).", "The learned potential PET-OMat, screening and relaxations of candidate slabs, 3 runs (at most 128 atoms): from 82 s (1 face) to 9.3 min (13 faces) on 16 vCPUs (AMD EPYC), summing to 13 min.", "r²SCAN+rVV10 relaxation in a fixed cell (60 atoms, 2 k-points, cell with vacuum, 7 steps): 6 s on one H100 GPU.", "r²SCAN+rVV10 relaxation in a fixed cell (40 atoms, 4 k-points, cell with vacuum, 9 steps): 3.2 min on 4 vCPUs (Intel Xeon 6975P-C).", "r²SCAN+rVV10 single point (60 atoms, 3 k-points, cell with vacuum): 4 s on one H100 GPU.", "r²SCAN+rVV10 single point, 4 runs: from 23 s (20 atoms, 18 k-points) to 2.6 min (40 atoms, 6 k-points, cell with vacuum) on 4 vCPUs (Intel Xeon), summing to 4.1 min.", "r²SCAN+rVV10 relaxation in a fixed cell, 4 runs (cell with vacuum): from 65 s (40 atoms, 4 k-points, 8 steps) to 2.2 min (100 atoms, 2 k-points, 7 steps) on 16 vCPUs (AMD EPYC), summing to 6.8 min.", "r²SCAN+rVV10 single point, 7 runs (cell with vacuum): from 22 s (40 atoms, 4 k-points) to 65 s (60 atoms, 6 k-points) on 16 vCPUs (AMD EPYC), summing to 5.0 min.", "r²SCAN+rVV10 single point with band energies, 4 runs: from 9 s (20 atoms, 18 k-points, bands at 1 k-point) to 3.3 min (100 atoms, 3 k-points, bands at 10 k-points, cell with vacuum) on 16 vCPUs (AMD EPYC), summing to 9.3 min.", "r²SCAN+rVV10 single point with band energies (20 atoms, 8 k-points, bands at 1 k-point): 23 s on 4 vCPUs (AMD EPYC).", "HSE06 single point with band energies (20 atoms, 12 k-points, bands at 4 k-points): 45 s on 32 vCPUs (AMD EPYC).", "HSE06 single point, 3 runs (cell with vacuum): from 2.7 min (40 atoms, 4 k-points) to 4.7 min (60 atoms, 2 k-points) on 16 vCPUs (AMD EPYC), summing to 10 min.", "Together these used 13 vCPU-hours and 10 s of an H100.", "These runs were for 3 cuts of its faces together."]}}